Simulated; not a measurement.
{"formula": "Bi12GeO20", "space_group": "I23", "property": "the elastic constants, and the bulk, shear and Young's moduli", "method": {"name": "small strains, starting from the crystal as relaxed in r²SCAN", "program": "VASP 6.6.1", "run_in": "r²SCAN", "as_run": ["VASP strained the relaxed crystal, in r²SCAN."], "in_general": "The cell is strained slightly along each independent direction, its atoms are relaxed, and the elastic constants are read from the stresses, in the ground state's own method and magnetic order. The moduli are Hill's means for a dense polycrystal at 0 K. They say how a perfect crystal gives at first, and nothing of when it yields or breaks. Our DFT code, VASP or ABINIT gives the forces and stresses, and our own scripts fit the constants to them. Outside our DFT code they also relax the atoms, and they correct VASP's stress for its cutoff."}, "notes": ["VASP strained the relaxed crystal, in r²SCAN."], "structure": {"cell": {"a": 10.197}, "sites": [["Bi", "24f", 0.0164, 0.1762, 0.6813], ["Ge", "2a", 0, 0, 0], ["O", "8c", 0.1006, 0.1006, 0.1006], ["O", "8c", 0.3049, 0.3049, 0.3049], ["O", "24f", 0.0125, 0.3665, 0.2512]], "relaxed_in": "r²SCAN", "starting_structure": "a measured one from the Crystallography Open Database"}, "values": {"bulk_modulus_in_GPa": 62, "shear_modulus_in_GPa": 33, "Young's_modulus_in_GPa": 84}, "notes_on_the_results": {"notes": ["Elastic constants in GPa (atoms relaxed under strains of about 1%): C₁₁ = 127, C₁₂ = 29.0, C₄₄ = 25.3.", "A polycrystal, by Hill's mean: bulk modulus 61.6 GPa, shear modulus 33.0 GPa, Young's modulus 84.1 GPa, Poisson's ratio 0.27.", "Each strained cell's stress is from a further run on its relaxed atoms, which was restarted until that stress changed by under 0.004 GPa."]}, "run_times": {"this_calculation": ["The learned potential PET-OMat, finite-difference Hessian to precondition DFT's relaxation, 3 runs (33 atoms): 15 to 20 s each on 4 vCPUs (AMD EPYC), summing to 53 s.", "VASP, r²SCAN relaxation in a fixed cell for the elastic constants, 3 runs (33 atoms, 32 k-points): from 17 min (2 steps) to 40 min (5 steps) on 16 vCPUs, summing to 96 min.", "VASP, r²SCAN single point for the elastic constants, 3 runs (33 atoms, 32 k-points, restarted until its stress was steady): 7.1 to 21 min each on 16 vCPUs (AMD EPYC), summing to 42 min.", "Together these used 37 vCPU-hours."]}}